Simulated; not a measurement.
{"formula": "FePd5Pt6", "space_group": "Immm", "property": "relaxed structure and formation energy", "method": {"name": "r²SCAN", "program": "dft", "known_error": "On magnetic metals in our tests, it missed measured formation enthalpies by 0.08 eV per atom and volumes by 2% on average. Its competing phases and elements may have used any of our builds. Put on one zero, their energies agreed within 0.13 meV per atom in nine of ten, but about one magnetic run in fifty ended in another state."}, "notes": ["A learned potential took the relaxation's first steps, and DFT finished it. No distortion of lower symmetry was looked for, except any that an order of spins or orbitals brings, so the crystal may be unstable against one.", "The values with spin–orbit coupling rest on a further run, with no atom moved and the spins started along c. All the others leave it out.", "The hull is built from a list of measured and predicted phases of these elements, in the same method. Most of those were relaxed by a learned potential and then loosely by DFT, which in a few left the potential's cell as it was.", "In our tests the cohesive energies of 22 transition metals missed by 0.4 eV per atom on average, and a compound carries its elements' errors in proportion.", "The states at the Fermi level are averaged over about 0.1 eV.", "A label such as Pd1 counts that element's sites, in the structure's order.", "The formation energy is relative to ferromagnetic bcc Fe, fcc Pd (ferromagnetic in r²SCAN, unlike the real metal; the moments lower that metal by about 10 meV per Pd atom) and fcc Pt.", "r²SCAN puts the magnetic metals Cr, Fe and Co too low in energy beside many of their compounds, so one that has been made can seem unstable, most of all where that element is among its competing phases. In our tests, the formation energies of CoSb, Co₂P, Zr₂Co, HfCo₂, FeGe, FeSi and Cr₃Si lay about 0.1 to 0.2 eV per atom above measured ones, but those of Pt's alloys with Cr or Fe (CrPt₃, FePt, FePt₃ and Fe₃Pt) lay about as far below.", "r²SCAN can give a metal moments that are too large, or that the real one lacks, and can choose the wrong order."], "caution": "Some of these results are doubtful; see the notes after them.", "values": {"formation_energy_eV_per_atom": -0.128, "energy_above_hull_meV_per_atom": 7, "cohesive_energy_eV_per_atom": 5.07, "band_gap_eV": 0.0, "states_at_fermi_level_per_eV_per_atom": 0.98, "unenhanced_sommerfeld_coefficient_mJ_per_K2_per_mol_of_atoms": 2.3, "density_g_per_cm3": 16.31, "volume_Å3_per_atom": 14.92, "magnetic_order": "ferromagnetic", "kind_of_order_is_decided_in_this_method": true, "net_moment_μB_per_formula_unit": 7.01, "formation_energy_with_spin_orbit_eV_per_atom": -0.123, "band_gap_with_spin_orbit_eV": 0.0, "states_at_fermi_level_with_spin_orbit_per_eV_per_atom": 1.04, "dimensions_of_bonding": 3, "is_polar": false, "nearest_neighbours_Å": {"Pd–Pt": 2.7, "Fe–Pt": 2.71, "Pd–Pd": 2.73}, "neighbours": {"Fe": "8 Pt (4 at 2.71 and 4 at 2.73 Å) and 4 Pd at 2.74 Å [cuboctahedron]", "Pd1": "4 Pd at 2.73 Å and 8 Pt (4 at 2.78 and 4 at 2.82 Å) [cuboctahedron]", "Pd2": "4 Pd (2 at 2.73 and 2 at 2.79 Å) and 8 Pt (2 at 2.78, 4 at 2.79 and 2 at 2.80 Å) [cuboctahedron]", "Pd3": "8 Pt (2 at 2.70, 4 at 2.74 and 2 at 2.82 Å), 2 Fe at 2.74 Å and 2 Pd at 2.79 Å [cuboctahedron]", "Pt1": "6 Pd (2 at 2.70, 2 at 2.80 and 2 at 2.82 Å), 2 Fe at 2.71 Å and 4 Pt at 2.74 Å [cuboctahedron]", "Pt2": "1 Fe at 2.73 Å, 7 Pd at 2.74 to 2.82 Å and 4 Pt (2 at 2.74 and 2 at 2.78 Å) [cuboctahedron]"}, "shortest_distances_of_other_pairs_Å": {"Fe–Fe": 3.89}, "lowest_mixture_of_other_formulas": [{"formula": "FePd2Pt5", "space_group": "I4/mmm", "share_of_atoms": 0.667, "formation_energy_eV_per_atom": -0.191, "structure_is_from": "Alexandria"}, {"formula": "Pd3Pt", "space_group": "Cmmm", "share_of_atoms": 0.333, "formation_energy_eV_per_atom": -0.026, "structure_is_by_analogy": true}], "energy_above_that_mixture_meV_per_atom": 7}, "structure": {"cell": {"a": 3.885, "b": 7.864, "c": 11.715}, "sites": [["Fe", "2a", 0, 0, 0], ["Pd", "2d", 0.5, 0, 0.5], ["Pd", "4i", 0, 0, 0.3365], ["Pd", "4j", 0.5, 0, 0.165], ["Pt", "4h", 0, 0.2595, 0.5], ["Pt", "8l", 0, 0.2454, 0.1651]], "relaxed_in": "r²SCAN", "before_relaxation": {"source": "a calculated one from the Alexandria database", "space_group": "Immm", "cell": {"a": 3.914, "b": 7.921, "c": 11.836}, "sites": [["Fe", "2a", 0, 0, 0], ["Pd", "2d", 0.5, 0, 0.5], ["Pd", "4i", 0, 0, 0.3354], ["Pd", "4j", 0.5, 0, 0.1642], ["Pt", "4h", 0, 0.2583, 0.5], ["Pt", "8l", 0, 0.246, 0.165]]}}, "notes_on_the_results": {"notes": ["Another structure of this formula, one built by analogy with a form of FeNi₅Pt₆, in space group Cmmm, lies 3 meV per atom below the crystal, which counts as a tie, and has nearly the same volume."]}, "run_times": {"relaxation_and_ground_state": ["The learned potential PET-OMat, first guess at the structure, which DFT may not use (12 atoms): 10 s on 4 vCPUs (AMD EPYC).", "r²SCAN single point, 2 runs (12 atoms): 30 s (48 k-points, spin-polarised) and 30 s (288 k-points, light settings) on 4 vCPUs (Intel Xeon).", "r²SCAN single point, 11 runs (spin-polarised): from 12 s (12 atoms, 288 k-points, light settings) to 4.3 min (48 atoms, 160 k-points) on 16 vCPUs, summing to 13 min.", "r²SCAN relaxation, 5 runs (spin-polarised): from 33 s (24 atoms, 120 k-points, 4 steps) to 11 min (48 atoms, 160 k-points, 4 steps) on 16 vCPUs (Intel Xeon), summing to 15 min.", "r²SCAN relaxation (24 atoms, 120 k-points, spin-polarised, 5 steps): 9.9 min on 16 vCPUs (AMD EPYC).", "r²SCAN single point, 2 runs (24 atoms, 270 k-points, spin-polarised): 3.2 to 6.7 min each on 32 vCPUs.", "r²SCAN single point with band energies (12 atoms, 640 k-points, bands at 192 k-points, spin-polarised): 72 s on 16 vCPUs (Intel Xeon).", "r²SCAN single point with density of states (12 atoms, 128 k-points, 1,024-point k-mesh for the density of states, spin-polarised): 20 s on 16 vCPUs (Intel Xeon).", "r²SCAN+SOC single point with density of states (12 atoms, 128 k-points, 1,024-point k-mesh for the density of states): 2.0 min on 16 vCPUs (Intel Xeon).", "Together these used 16 vCPU-hours."]}}